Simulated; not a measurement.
{"formula": "BaPd6As4", "space_group": "P-6m2", "property": "Bader charges", "method": {"name": "r²SCAN, with Bader's analysis of the density", "program": "our DFT code", "known_error": "In our tests on over 100 crystals, our DFT code's and VASP's mean charges of an element differed by 0.01 e in the median, and by about 0.3 e at most, in perchlorates, where our DFT code's match a calculation with all the electrons."}, "notes": ["Sites are numbered by element in the order of the structure's list, and are given only where an element's atoms differ by 0.05 e or more.", "A Bader charge is not an oxidation state: in a salt it's usually smaller, and in an alloy it also counts how the atoms share the space.", "Our own script averages the atoms' charges, and gives any maximum of the density on a bond between two like atoms of a non-metal or metalloid to those atoms.", "Electrons between the atoms, as in an electride, count as an atom's unless the density has a maximum there."], "values": {"mean_charges_e": {"Ba": 1.24, "Pd": -0.12, "As": -0.13}, "charges_of_unlike_sites_e": {"Pd1": -0.05, "Pd2": -0.19, "As1": -0.03, "As2": -0.16}, "mean_basin_volumes_Å3": {"Ba": 22.7, "Pd": 17.1, "As": 17.4}}, "structure": {"cell": {"a": 7.361, "c": 4.152}, "sites": [["Ba", "1a", 0, 0, 0], ["Pd", "3j", 0.5375, 0.4625, 0], ["Pd", "3k", 0.2037, 0.7963, 0.5], ["As", "1c", "1/3", "2/3", 0], ["As", "3k", 0.8064, 0.1936, 0.5]], "relaxed_in": "r²SCAN", "starting_structure": "a calculated one from the Alexandria database"}, "ground_state": {"method": "r²SCAN", "program": "our DFT code", "energy_above_hull_meV_per_atom": 104, "magnetic_order": "none"}, "run_times": {"this_property": ["Our DFT code, r²SCAN single point with Bader charges (11 atoms, 588 k-points): 59 s on 4 vCPUs (Intel Xeon)."]}}